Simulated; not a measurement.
{"series": "The resistivity of foreign atoms on the Mo site 4b of Mo5Si3", "what_changes": "the foreign element", "about": "These values are gathered from the members' own records, and the series may have further members that aren't given here. A pair of members is compared in the methods that have both. The methods disagree on it if two put it in opposite orders, each by more than any stated margin, and it's otherwise too close to tell if one is within that margin. Signs are counted likewise. A percentage is null where the mean size is within the margin. Agreement between methods doesn't show that they're right.", "quantities": [{"quantity": "the added resistivity in the dilute limit, in µΩ·cm per at.%, as a mean over directions", "methods_and_checks": ["The cold residual resistivity of a lone relaxed defect, by plane-wave PAW DFT, with no spin–orbit coupling. This method passed its lab check on elemental metals. The main method differed from the measured residual resistivities of 67 solutes and vacancies, in 12 elemental metals, by 30% on average, where our limit for passing is 35%. The 6 vacancies were off by a factor of 1.6 on average (5 too high), and the 12 solutes in cobalt by a factor of 1.6 on average (11 too low). The worst was a magnetic solute, too low by a factor of 4.9 in r²SCAN, but within a quarter in three other functionals. The main method differed from 6 less certain values, among them Ru's only two, by a factor of 2.3 on average. We found no measurement for Rh, Ir or a compound."], "members": [{"member": "C bound to a vacancy on the Mo site 4b", "r²SCAN": 43.6, "PBEsol": 41.4, "RPBE": 42.9, "LAK": 44.9}, {"member": "N bound to a vacancy on the Mo site 4b", "r²SCAN": 50.6, "PBEsol": 47.9, "RPBE": 49.8, "LAK": 53.8}, {"member": "Cl bound to a vacancy on the Mo site 4b", "r²SCAN": 59.7, "PBEsol": 55.4, "RPBE": 57.6, "LAK": 66.2}], "agreement": {"margin": 0.1, "all methods": {"on_each_member's_sign": {"agree": 3, "disagree": 0}, "on_each_pair's_order": {"agree": 3, "disagree": 0}}, "PBEsol against r²SCAN": {"on_each_member's_sign": {"agree": 3, "disagree": 0}, "on_each_pair's_order": {"agree": 3, "disagree": 0}, "mean_difference": -3.07, "mean_absolute_difference_as_percent_of_the_mean_size": 6.0, "mean_absolute_difference_in_changes_between_members_as_percent_of_their_mean_size": 13.0}, "RPBE against r²SCAN": {"on_each_member's_sign": {"agree": 3, "disagree": 0}, "on_each_pair's_order": {"agree": 3, "disagree": 0}, "mean_difference": -1.2, "mean_absolute_difference_as_percent_of_the_mean_size": 2.3, "mean_absolute_difference_in_changes_between_members_as_percent_of_their_mean_size": 8.7}, "LAK against r²SCAN": {"on_each_member's_sign": {"agree": 3, "disagree": 0}, "on_each_pair's_order": {"agree": 3, "disagree": 0}, "mean_difference": 3.67, "mean_absolute_difference_as_percent_of_the_mean_size": 7.1, "mean_absolute_difference_in_changes_between_members_as_percent_of_their_mean_size": 32.3}}}]}